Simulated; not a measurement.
{"formula": "Cs2HgSn3S8", "space_group": "P2_12_12_1", "property": "the band gap as a Kohn–Sham gap plus an explicit derivative discontinuity", "method": {"name": "the GLLB-SC potential, starting from the crystal as relaxed in r²SCAN+rVV10", "program": "GPAW 26.7.0", "run_in": "GLLB-SC", "in_general": "Kuisma and colleagues' potential (2010) models exact exchange, and jumps when an electron is added. It runs self-consistently on the ground state's structure, in any antiferromagnetic order, without spin–orbit coupling. Against measured gaps (Tran and Blaha's list, 2017), at measured cells, ours err by 0.35 eV without bias for 29 common s–p semiconductors. They average 0.8 eV too high for 19 wide-gap insulators, and 0.9 too low for four copper(I) compounds. GPAW gives the levels and the discontinuity, and our own scripts find the band edges. Any check in JDFTx uses pseudopotentials from an atomic solver of our own, since it can't read GPAW's files."}, "values": {"band_gap_in_GLLB-SC_in_eV": 3.16, "excess_of_the_least_direct_gap_over_the_band_gap_in_GLLB-SC_in_eV": 0}, "structure": {"cell": {"a": 7.676, "b": 12.216, "c": 17.966}, "sites": [["Cs", "4a", 0.2353, 0.1836, 0.1594], ["Cs", "4a", 0.2468, 0.1297, 0.5515], ["Hg", "4a", 0.0262, 0.9956, 0.3488], ["Sn", "4a", 0.0147, 0.4787, 0.653], ["Sn", "4a", 0.2318, 0.4242, 0.9845], ["Sn", "4a", 0.2364, 0.4487, 0.322], ["S", "4a", 0.0059, 0.1013, 0.7385], ["S", "4a", 0.0018, 0.614, 0.5518], ["S", "4a", 0.0246, 0.8815, 0.2283], ["S", "4a", 0.0334, 0.8687, 0.4617], ["S", "4a", 0.2305, 0.8625, 0.8528], ["S", "4a", 0.2316, 0.6282, 0.1594], ["S", "4a", 0.2365, 0.6178, 0.9506], ["S", "4a", 0.2421, 0.6422, 0.3575]], "relaxed_in": "r²SCAN+rVV10", "starting_structure": "a measured one from the Crystallography Open Database"}, "notes_on_the_results": {"notes": ["Band gap in GLLB-SC, by GPAW, on the structure that r²SCAN+rVV10 gave: 3.16 eV, direct, at Γ.", "The Kohn–Sham levels lie 2.19 eV apart, and the derivative discontinuity raises the empty ones by 0.97 eV.", "Band gap in r²SCAN+rVV10 itself, by our DFT code in the ground state: 1.99 eV, direct, at Γ."]}, "run_times": {"this_calculation": ["GPAW, GLLB-SC ground state and band-edge search (56 atoms, 8 k-points): 4.6 h on 32 vCPUs (AMD EPYC)."]}}